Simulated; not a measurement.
{"formula": "MgSe", "space_group": "F-43m", "property": "point defect", "of": {"defect": "interstitial H"}, "method": {"name": "HSE06 supercell at one k-point, with the atoms held where r²SCAN+rVV10 left them after a search in PBEsol, and corrected for its size", "program": "VASP 6.6.1, with our DFT code for the band gap and the permittivities, and pydefect 0.10.1 for the correction", "known_error": "Hydrogen's levels were 0.09 eV from measured ones on average in eight semiconductors, though in wide gaps it came out deep where a shallow state is also seen."}, "notes": ["Charges from +1 to −1 were calculated, in a supercell of 54 atoms whose images lie 12.6 Å apart. There, at one mean-value k-point, away from Γ, VASP relaxed eleven defect structures with PBEsol, and then, with r²SCAN+rVV10, the best at each charge that the defect held. A relaxation stops, often at its first step in the second functional, once it is predicted to gain under 4 meV more in the first or 8 meV in the second, and that gain is counted. One that runs out of steps may have up to 50 meV left. The size correction (after Kumagai and Oba) uses a static permittivity of 6.6.", "Only the nearest neighbours are listed, so longer bonds may be left out.", "The remaining notes are on the crystal's structure and ground state.", "The gap in r²SCAN+rVV10 is typically 20 to 30% too narrow, by our tests."], "caution": "Some of these results are doubtful; see the notes after them.", "values": {"host_band_gap_eV": 3.67, "stable_charges": [1, -1], "transition_levels": [{"charges": "+1/-1", "above_valence_band_eV": 2.09, "below_conduction_band_eV": 1.57}]}, "structure": {"cell": {"a": 5.928}, "sites": [["Mg", "4a", 0, 0, 0], ["Se", "4c", 0.25, 0.25, 0.25]], "relaxed_in": "r²SCAN+rVV10", "starting_structure": "a calculated one from the Open Quantum Materials Database"}, "ground_state": {"method": "r²SCAN+rVV10", "program": "our DFT code", "energy_above_hull_meV_per_atom": 24, "magnetic_order": "none"}, "notes_on_the_results": {"notes": ["VASP then ran HSE06 on three of the defect's structures and on the perfect cell, with the atoms held. Those are the states that were stable in r²SCAN or might become so, and the hybrid hasn't tested any other charge. The valence-band top is the perfect cell's highest level, moved by r²SCAN's step from its k-point to the true top, and the gap of 3.7 eV is HSE06's by our DFT code.", "As the Fermi level rises through the gap, the defect's charge goes from +1 to −1. (+1/−1) lies 2.09 eV above the valence-band top and 1.57 eV below the conduction-band bottom. It takes more than one electron at once (negative U), and there the charge 0 lies 0.55 eV higher.", "Counting from the valence-band top, the study from r²SCAN+rVV10's energies, in the same gap, has (+1/−1) at 1.99 eV.", "At a charge of +1, it has 1 Se at 1.48 Å, and one Mg atom has moved 0.7 Å away from it. At a charge of −1, it has 4 Mg at 2.13 to 2.24 Å.", "HSE06 often makes so wide a gap too narrow, by a few tenths of an eV or, in the widest, by over 2 eV, so levels may lie further from one edge or both than is given, and one just inside the true gap may be missed.", "The remaining notes are on the crystal's structure and ground state.", "The crystal lies 24 meV per atom above another structure of this formula, a measured one (COD 9008673) in space group Fm-3m."]}, "run_times": {"this_property": ["Our DFT code, r²SCAN single point, 2 runs (2 atoms): 3 s (9×9×9 k-mesh) and 4 s (6×6×6 k-mesh) on 4 vCPUs (AMD EPYC).", "Our DFT code, r²SCAN single point with band energies, 2 runs (2 atoms, 6×6×6 k-mesh): 3 s (bands at 45 k-points) and 5 s (bands at 2 k-points) on 4 vCPUs (AMD EPYC).", "Our DFT code, HSE06 single point with band energies (2 atoms, 5×5×5 k-mesh, bands at 2 k-points): 7 s on 16 vCPUs (AMD EPYC).", "Our DFT code, r²SCAN single point with band energies (2 atoms, 7×7×7 k-mesh, bands at 4 k-points): 3 s on 4 vCPUs (Intel Xeon 6975P-C).", "Our DFT code, r²SCAN DFPT Γ-point phonons, permittivity and Born charges with their ground state (2 atoms, 6×6×6 k-mesh, further k-points of its own for the field's response): 8 s on 4 vCPUs (Intel Xeon Platinum 8488C).", "pydefect, finite-size charge corrections, 13 runs: 2 to 3 s each on 4 vCPUs (AMD EPYC), summing to 31 s.", "Its runs, timed or not, include those on the perfect crystal, and the semilocal search for the defect's structures."]}}